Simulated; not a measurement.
{"series": "The ions of TiCl₂₋ₙIₙ, in the gas", "what_changes": "the number of Cl ligands that I replaces, n", "about": "These values are gathered from the members' own records, and the series may have further members that aren't given here. A pair of members is compared in the methods that have both. The methods disagree on it if two put it in opposite orders, each by more than any stated margin, and it's otherwise too close to tell if one is within that margin. Signs are counted likewise. A percentage is null where the mean size is within the margin. Agreement between methods doesn't show that they're right.", "quantities": [{"quantity": "the vertical ionisation energy, in eV", "methods_and_checks": ["Single points in PySCF, in a triple-zeta basis with diffuse functions (quadruple zeta for CCSD(T)), on ωB97X-D3(BJ) structures, with a shared spin–orbit shift and, unless the value is vertical, zero-point energy. A member may never have been made. The check that follows covers only the members that are marked as within it. On 24 measured vertical ionisation energies of transition metals' compounds (d⁰ and d¹⁰ halides and oxides, metallocenes and two carbonyls), ωB97M-V is off by a mean of 0.22 eV (2.3%), which passes the limit of 5% that was set beforehand, as do its trends."], "members": [{"member": "TiClI", "note": "It's within the check.", "ωB97M-V": 8.36, "PBE0-D3(BJ)": 8.2, "r²SCAN-D4": 8.05, "B2GP-PLYP-D3(BJ)": 8.18, "CCSD(T)": 8.23}, {"member": "TiI2", "note": "It's within the check.", "ωB97M-V": 8.3, "PBE0-D3(BJ)": 8.06, "r²SCAN-D4": 7.89, "B2GP-PLYP-D3(BJ)": 8.0, "CCSD(T)": 8.07}], "agreement": {"margin": 0.05, "all methods": {"on_each_member's_sign": {"agree": 2, "disagree": 0}, "on_each_pair's_order": {"agree": 1, "disagree": 0}}, "PBE0-D3(BJ) against ωB97M-V": {"on_each_member's_sign": {"agree": 2, "disagree": 0}, "on_each_pair's_order": {"agree": 1, "disagree": 0}, "mean_difference": -0.2, "mean_absolute_difference_as_percent_of_the_mean_size": 2.4, "mean_absolute_difference_in_changes_between_members_as_percent_of_their_mean_size": 133.3}, "r²SCAN-D4 against ωB97M-V": {"on_each_member's_sign": {"agree": 2, "disagree": 0}, "on_each_pair's_order": {"agree": 1, "disagree": 0}, "mean_difference": -0.36, "mean_absolute_difference_as_percent_of_the_mean_size": 4.3, "mean_absolute_difference_in_changes_between_members_as_percent_of_their_mean_size": 166.7}, "B2GP-PLYP-D3(BJ) against ωB97M-V": {"on_each_member's_sign": {"agree": 2, "disagree": 0}, "on_each_pair's_order": {"agree": 1, "disagree": 0}, "mean_difference": -0.24, "mean_absolute_difference_as_percent_of_the_mean_size": 2.9, "mean_absolute_difference_in_changes_between_members_as_percent_of_their_mean_size": 200.0}, "CCSD(T) against ωB97M-V": {"on_each_member's_sign": {"agree": 2, "disagree": 0}, "on_each_pair's_order": {"agree": 1, "disagree": 0}, "mean_difference": -0.18, "mean_absolute_difference_as_percent_of_the_mean_size": 2.2, "mean_absolute_difference_in_changes_between_members_as_percent_of_their_mean_size": 166.7}}}, {"quantity": "the adiabatic ionisation energy, in eV", "methods_and_checks": ["Single points in PySCF, in a triple-zeta basis with diffuse functions (quadruple zeta for CCSD(T)), on ωB97X-D3(BJ) structures, with a shared spin–orbit shift and, unless the value is vertical, zero-point energy. A member may never have been made. Each ion has the lowest form that any start reached. Other isomers weren't searched for, and may lie lower. The check that follows covers only the members that are marked as within it. On 23 measured adiabatic ionisation energies of transition metals' compounds (small oxides, carbonyls, Cp compounds and three monofluorides), ωB97M-V is off by a mean of 0.22 eV (2.9%), which passes the limit of 5% that was set beforehand, as do its trends."], "members": [{"member": "TiClI", "ωB97M-V": 8.08, "PBE0-D3(BJ)": 7.92, "r²SCAN-D4": 7.76, "B2GP-PLYP-D3(BJ)": 7.91, "CCSD(T)": 7.93}, {"member": "TiI2", "ωB97M-V": 8.05, "PBE0-D3(BJ)": 7.82, "r²SCAN-D4": 7.63, "B2GP-PLYP-D3(BJ)": 7.74, "CCSD(T)": 7.79}], "agreement": {"margin": 0.05, "all methods": {"on_each_member's_sign": {"agree": 2, "disagree": 0}, "on_each_pair's_order": {"agree": 0, "disagree": 0, "too_close_to_tell": 1}}, "PBE0-D3(BJ) against ωB97M-V": {"on_each_member's_sign": {"agree": 2, "disagree": 0}, "on_each_pair's_order": {"agree": 0, "disagree": 0, "too_close_to_tell": 1}, "mean_difference": -0.195, "mean_absolute_difference_as_percent_of_the_mean_size": 2.4, "mean_absolute_difference_in_changes_between_members_as_percent_of_their_mean_size": null}, "r²SCAN-D4 against ωB97M-V": {"on_each_member's_sign": {"agree": 2, "disagree": 0}, "on_each_pair's_order": {"agree": 0, "disagree": 0, "too_close_to_tell": 1}, "mean_difference": -0.37, "mean_absolute_difference_as_percent_of_the_mean_size": 4.6, "mean_absolute_difference_in_changes_between_members_as_percent_of_their_mean_size": null}, "B2GP-PLYP-D3(BJ) against ωB97M-V": {"on_each_member's_sign": {"agree": 2, "disagree": 0}, "on_each_pair's_order": {"agree": 0, "disagree": 0, "too_close_to_tell": 1}, "mean_difference": -0.24, "mean_absolute_difference_as_percent_of_the_mean_size": 3.0, "mean_absolute_difference_in_changes_between_members_as_percent_of_their_mean_size": null}, "CCSD(T) against ωB97M-V": {"on_each_member's_sign": {"agree": 2, "disagree": 0}, "on_each_pair's_order": {"agree": 0, "disagree": 0, "too_close_to_tell": 1}, "mean_difference": -0.205, "mean_absolute_difference_as_percent_of_the_mean_size": 2.5, "mean_absolute_difference_in_changes_between_members_as_percent_of_their_mean_size": null}}}, {"quantity": "the adiabatic electron affinity, in eV", "methods_and_checks": ["Single points in PySCF, in a triple-zeta basis with diffuse functions (quadruple zeta for CCSD(T)), on ωB97X-D3(BJ) structures, with a shared spin–orbit shift and, unless the value is vertical, zero-point energy. A member may never have been made. Each ion has the lowest form that any start reached. Other isomers weren't searched for, and may lie lower. The check that follows covers only the members that are marked as within it. On 36 measured adiabatic electron affinities of transition metals' compounds (mostly oxides and carbonyls, with only two halides), ωB97M-V is off by a mean of 0.20 eV (9.8%), which passes the limit of 12% that was set beforehand, as do its trends."], "members": [{"member": "TiClI", "note": "The methods disagree on the spin of TiClI⁻: the doublet is lower in ωB97M-V, by up to 0.04 eV. The relaxed TiClI⁻ is taken as the quartet in every method.", "ωB97M-V": 1.46, "PBE0-D3(BJ)": 1.53, "r²SCAN-D4": 1.58, "B2GP-PLYP-D3(BJ)": 1.38, "CCSD(T)": 1.34}, {"member": "TiI2", "note": "The doublet of TiI2⁻ lies too close to its quartet to be sure of its spin.", "ωB97M-V": 1.67, "PBE0-D3(BJ)": 1.71, "r²SCAN-D4": 1.77, "B2GP-PLYP-D3(BJ)": 1.57, "CCSD(T)": 1.53}], "agreement": {"margin": 0.05, "all methods": {"on_each_member's_sign": {"agree": 2, "disagree": 0}, "on_each_pair's_order": {"agree": 1, "disagree": 0}}, "PBE0-D3(BJ) against ωB97M-V": {"on_each_member's_sign": {"agree": 2, "disagree": 0}, "on_each_pair's_order": {"agree": 1, "disagree": 0}, "mean_difference": 0.055, "mean_absolute_difference_as_percent_of_the_mean_size": 3.5, "mean_absolute_difference_in_changes_between_members_as_percent_of_their_mean_size": 14.3}, "r²SCAN-D4 against ωB97M-V": {"on_each_member's_sign": {"agree": 2, "disagree": 0}, "on_each_pair's_order": {"agree": 1, "disagree": 0}, "mean_difference": 0.11, "mean_absolute_difference_as_percent_of_the_mean_size": 7.0, "mean_absolute_difference_in_changes_between_members_as_percent_of_their_mean_size": 9.5}, "B2GP-PLYP-D3(BJ) against ωB97M-V": {"on_each_member's_sign": {"agree": 2, "disagree": 0}, "on_each_pair's_order": {"agree": 1, "disagree": 0}, "mean_difference": -0.09, "mean_absolute_difference_as_percent_of_the_mean_size": 5.8, "mean_absolute_difference_in_changes_between_members_as_percent_of_their_mean_size": 9.5}, "CCSD(T) against ωB97M-V": {"on_each_member's_sign": {"agree": 2, "disagree": 0}, "on_each_pair's_order": {"agree": 1, "disagree": 0}, "mean_difference": -0.13, "mean_absolute_difference_as_percent_of_the_mean_size": 8.3, "mean_absolute_difference_in_changes_between_members_as_percent_of_their_mean_size": 9.5}}}, {"quantity": "the peak of the total cross section for ionisation by electrons, in Å²", "methods_and_checks": ["The binary-encounter-Bethe (BEB) model, on PySCF's Hartree–Fock orbitals with its threshold moved to DFT's ionisation energy, or on G₀W₀'s levels from ωB97X-D3(BJ). Both have core potentials beyond Ne. On 1 measured peak cross section of a transition metal's compound, BEB on Hartree–Fock's levels is off by 0.30 Å² (2.0%), but that is too few to judge."], "members": [{"member": "TiClI", "BEB on Hartree–Fock's levels": 11.9, "BEB on G₀W₀'s levels": 13.0}, {"member": "TiI2", "BEB on Hartree–Fock's levels": 14.2, "BEB on G₀W₀'s levels": 15.2}], "agreement": {"BEB on G₀W₀'s levels against BEB on Hartree–Fock's levels": {"on_each_member's_sign": {"agree": 2, "disagree": 0}, "on_each_pair's_order": {"agree": 1, "disagree": 0}, "mean_difference": 1.05, "mean_absolute_difference_as_percent_of_the_mean_size": 8.0, "mean_absolute_difference_in_changes_between_members_as_percent_of_their_mean_size": 4.3}}}, {"quantity": "the mean static electronic polarisability, in Å³", "methods_and_checks": ["ωB97M-V without its VV10 term, in PySCF, with all electrons in x2c-TZVPPall and diffuse functions. The polarisability is the electronic part alone, from the dipole in small static fields. The check that follows covers only the members that are marked as within it. On 16 measured polarisabilities (of hydrides, halides, three metallocenes and OsO4), ωB97M-V is off by a mean of 0.31 Å³ (3.6%), which passes the limit of 6% that was set beforehand, as do its trends."], "members": [{"member": "TiClI", "ωB97M-V": 12.8}, {"member": "TiI2", "ωB97M-V": 16.1}]}]}